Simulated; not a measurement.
{"material": "amorphous Hf₀.₆Al₀.₄O₁.₈ on GaN", "family": "amorphous insulators on GaN and silicon carbide", "design": {"channel": "GaN", "host": "Hf", "guest": "Al", "share": 0.4, "nitrogen": 0}, "what": "one periodic stack of amorphous Hf₀.₆Al₀.₄O₁.₈ and GaN(0001), with two interfaces", "formula": "Al16Ga120Hf24H18N120O81", "method": "Quenched from the melt with the learned potential PET-MAD, and partly relaxed in r²SCAN with the channel's inner planes held. The barriers use this stack's line-up, HSE06 edges for the channel, and dielectric-dependent PBE0 edges for the vibrating glass. The channel is two mirrored halves, whose backs are capped with hydrogen and face each other across a gap.", "check_against_measurements": {"summary": "Barriers for holes were compared with 18 photoemission values from three groups, mostly of simple oxides on GaN. A change of insulator within one group's values was 0.63 eV off, against 1.03 eV for predicting no change, but among the metal oxides alone it was hardly better than predicting no change. Barriers for electrons failed the same check (1.6 eV off, no better than no change), and oxynitrides, the interface's own dipole and the other properties are unchecked.", "properties": {"barrier for holes": {"bar": "missed, with an error in a change of 0.63 eV, where 0.5 was allowed and predicting no change gives 1.03", "least_change_taken_as_resolved": "0.65 eV"}}, "failed": {"barrier for electrons": "an error in a change of 1.63 eV, against a bar of 0.50 and 1.60 for predicting no change"}}, "known_limit": "Against 12 measured cases on GaN and SiC, ten of this method's conduction edges were within about 0.8 eV, as often high as low. MgO's was about 3 eV too low, and that of an oxide of Al and Ti 1.5 eV too high. So a change in the barrier for electrons between insulators was no better than predicting none.", "caveats": ["By our own rule, a cell is partly crystallised if its cations' strongest Bragg peak is over half a perfect crystal's. Glassy ones have 0.15 to 0.4 of it, and some lie between.", "The hybrid's gaps of these glasses can miss those of real films by about 2 eV either way. Silica's is 9.9 eV against a measured 8.9 (Afanas'ev and Stesmans, 2000), and MgO's barriers on GaN are 2.3 eV for holes and 0.1 for electrons, against a measured 1.2 and 2.8 (Supardan and colleagues, 2019)."], "against_photoemission": "This very pair wasn't compared. In the check's HfO₂ on GaN, the barrier for holes is 0.31 eV above the median of 2 series of measurements (whose values span 1.3 eV). This design may miss by another amount.", "quench_ps": 13.8, "partly_crystallised": false, "strongest_bragg_peak_of_the_cations": 0.359, "barriers_ev": {"electrons": 2.26, "holes": 1.183}, "r2scan_gap_at_one_k_point_ev": 2.335, "largest_force_left_ev_angstrom": 0.097, "structure_from_learned_potential": {"lattice_angstrom": [[9.567, 5.524, 0.0], [-9.567, 5.524, 0.0], [0.0, 0.0, 44.935]], "sites_fractional": [["Ga", 0.9901, 0.4912, 0.6235], ["Ga", 0.1554, 0.8228, 0.6227], ["Ga", 0.9954, 0.9879, 0.6243], ["Ga", 0.1581, 0.3209, 0.6241], ["Ga", 0.3224, 0.6539, 0.6256], ["Ga", 0.3261, 0.1632, 0.6245], ["Ga", 0.4933, 0.4937, 0.6237], ["Ga", 0.6615, 0.8274, 0.6251], ["Ga", 0.4874, 0.9939, 0.6248], ["Ga", 0.6543, 0.3265, 0.6248], ["Ga", 0.8258, 0.6602, 0.6241], ["Ga", 0.8215, 0.1599, 0.6243], ["N", 0.1584, 0.6573, 0.6096], ["N", 0.3226, 0.9939, 0.6101], ["N", 0.1576, 0.1573, 0.6097], ["N", 0.3249, 0.4894, 0.61], ["N", 0.4919, 0.8266, 0.6123], ["N", 0.4925, 0.3277, 0.6092], ["N", 0.6604, 0.6625, 0.6099], ["N", 0.8294, 0.9948, 0.6113], ["N", 0.6554, 0.1604, 0.61], ["N", 0.8237, 0.492, 0.6108], ["N", 0.9907, 0.8229, 0.6087], ["N", 0.9917, 0.3241, 0.6102], ["Ga", 0.1661, 0.6654, 0.5665], ["Ga", 0.3322, 0.9998, 0.5667], ["Ga", 0.1659, 0.1657, 0.5665], ["Ga", 0.3324, 0.4986, 0.5667], ["Ga", 0.499, 0.8324, 0.5675], ["Ga", 0.4992, 0.3327, 0.5664], ["Ga", 0.6661, 0.6664, 0.5666], ["Ga", 0.8333, 0.9995, 0.5672], ["Ga", 0.6651, 0.1662, 0.5667], ["Ga", 0.8319, 0.499, 0.5668], ["Ga", 0.9989, 0.8323, 0.566], ["Ga", 0.9992, 0.3319, 0.5667], ["N", 0.0, 0.5, 0.5524], ["N", 0.1667, 0.8333, 0.5524], ["N", 0.0, 0.0, 0.5524], ["N", 0.1667, 0.3333, 0.5524], ["N", 0.3333, 0.6667, 0.5524], ["N", 0.3333, 0.1667, 0.5524], ["N", 0.5, 0.5, 0.5524], ["N", 0.6667, 0.8333, 0.5524], ["N", 0.5, 0.0, 0.5524], ["N", 0.6667, 0.3333, 0.5524], ["N", 0.8333, 0.6667, 0.5524], ["N", 0.8333, 0.1667, 0.5524], ["Ga", 0.0, 0.5, 0.5088], ["Ga", 0.1667, 0.8333, 0.5088], ["Ga", 0.0, 0.0, 0.5088], ["Ga", 0.1667, 0.3333, 0.5088], ["Ga", 0.3333, 0.6667, 0.5088], ["Ga", 0.3333, 0.1667, 0.5088], ["Ga", 0.5, 0.5, 0.5088], ["Ga", 0.6667, 0.8333, 0.5088], ["Ga", 0.5, 0.0, 0.5088], ["Ga", 0.6667, 0.3333, 0.5088], ["Ga", 0.8333, 0.6667, 0.5088], ["Ga", 0.8333, 0.1667, 0.5088], ["N", 0.1667, 0.6667, 0.4946], ["N", 0.3333, 1.0, 0.4946], ["N", 0.1667, 0.1667, 0.4946], ["N", 0.3333, 0.5, 0.4946], ["N", 0.5, 0.8333, 0.4946], ["N", 0.5, 0.3333, 0.4946], ["N", 0.6667, 0.6667, 0.4946], ["N", 0.8333, 1.0, 0.4946], ["N", 0.6667, 0.1667, 0.4946], ["N", 0.8333, 0.5, 0.4946], ["N", 0.0, 0.8333, 0.4946], ["N", 1.0, 0.3333, 0.4946], ["Ga", 0.1667, 0.6667, 0.451], ["Ga", 0.3333, 1.0, 0.451], ["Ga", 0.1667, 0.1667, 0.451], ["Ga", 0.3333, 0.5, 0.451], ["Ga", 0.5, 0.8333, 0.451], ["Ga", 0.5, 0.3333, 0.451], ["Ga", 0.6667, 0.6667, 0.451], ["Ga", 0.8333, 1.0, 0.451], ["Ga", 0.6667, 0.1667, 0.451], ["Ga", 0.8333, 0.5, 0.451], ["Ga", 0.0, 0.8333, 0.451], ["Ga", 1.0, 0.3333, 0.451], ["N", 0.0, 0.5, 0.4368], ["N", 0.1667, 0.8333, 0.4368], ["N", 0.0, 0.0, 0.4368], ["N", 0.1667, 0.3333, 0.4368], ["N", 0.3333, 0.6667, 0.4368], ["N", 0.3333, 0.1667, 0.4368], ["N", 0.5, 0.5, 0.4368], ["N", 0.6667, 0.8333, 0.4368], ["N", 0.5, 0.0, 0.4368], ["N", 0.6667, 0.3333, 0.4368], ["N", 0.8333, 0.6667, 0.4368], ["N", 0.8333, 0.1667, 0.4368], ["Ga", 0.0, 0.5, 0.3932], ["Ga", 0.1667, 0.8333, 0.3932], ["Ga", 0.0, 0.0, 0.3932], ["Ga", 0.1667, 0.3333, 0.3932], ["Ga", 0.3333, 0.6667, 0.3932], ["Ga", 0.3333, 0.1667, 0.3932], ["Ga", 0.5, 0.5, 0.3932], ["Ga", 0.6667, 0.8333, 0.3932], ["Ga", 0.5, 0.0, 0.3932], ["Ga", 0.6667, 0.3333, 0.3932], ["Ga", 0.8333, 0.6667, 0.3932], ["Ga", 0.8333, 0.1667, 0.3932], ["N", 0.1667, 0.6667, 0.379], ["N", 0.3333, 1.0, 0.379], ["N", 0.1667, 0.1667, 0.379], ["N", 0.3333, 0.5, 0.379], ["N", 0.5, 0.8333, 0.379], ["N", 0.5, 0.3333, 0.379], ["N", 0.6667, 0.6667, 0.379], ["N", 0.8333, 1.0, 0.379], ["N", 0.6667, 0.1667, 0.379], ["N", 0.8333, 0.5, 0.379], ["N", 0.0, 0.8333, 0.379], ["N", 1.0, 0.3333, 0.379], ["H", 0.3333, 1.0, 0.3563], ["H", 0.1667, 0.1667, 0.3563], ["H", 0.3333, 0.5, 0.3563], ["H", 0.5, 0.8333, 0.3563], ["H", 0.6667, 0.6667, 0.3563], ["H", 0.6667, 0.1667, 0.3563], ["H", 0.8333, 0.5, 0.3563], ["H", 0.0, 0.8333, 0.3563], ["H", 1.0, 0.3333, 0.3563], ["Ga", 0.9996, 0.5045, 0.9988], ["Ga", 0.1744, 0.8388, 0.0044], ["Ga", 0.0032, 0.0085, 0.0026], ["Ga", 0.1691, 0.3442, 0.9969], ["Ga", 0.337, 0.676, 0.9982], ["Ga", 0.3382, 0.1704, 0.9999], ["Ga", 0.5012, 0.4994, 0.9983], ["Ga", 0.667, 0.8316, 0.0001], ["Ga", 0.5098, 0.0089, 0.0045], ["Ga", 0.6694, 0.3375, 0.9997], ["Ga", 0.838, 0.6702, 0.0032], ["Ga", 0.8429, 0.1749, 0.9993], ["N", 0.1669, 0.6667, 0.0144], ["N", 0.3401, 0.007, 0.0164], ["N", 0.1715, 0.1775, 0.0131], ["N", 0.3375, 0.5072, 0.0121], ["N", 0.505, 0.8373, 0.015], ["N", 0.5044, 0.338, 0.0144], ["N", 0.6668, 0.6658, 0.014], ["N", 0.8317, 0.0027, 0.0141], ["N", 0.6779, 0.1763, 0.0146], ["N", 0.8344, 0.5012, 0.0151], ["N", 0.0058, 0.8413, 0.0156], ["N", 0.0051, 0.3404, 0.0139], ["Ga", 0.1665, 0.6652, 0.0578], ["Ga", 0.3343, 0.0018, 0.059], ["Ga", 0.1682, 0.1695, 0.0572], ["Ga", 0.3337, 0.5007, 0.0565], ["Ga", 0.5003, 0.8327, 0.0581], ["Ga", 0.5011, 0.3344, 0.0576], ["Ga", 0.6657, 0.6659, 0.0577], ["Ga", 0.8323, 0.0004, 0.0578], ["Ga", 0.6695, 0.1692, 0.0581], ["Ga", 0.8337, 0.4992, 0.0581], ["Ga", 0.0006, 0.8344, 0.0588], ["Ga", 0.0012, 0.3344, 0.0572], ["N", 0.0, 0.5, 0.072], ["N", 0.1667, 0.8333, 0.072], ["N", 0.0, 0.0, 0.072], ["N", 0.1667, 0.3333, 0.072], ["N", 0.3333, 0.6667, 0.072], ["N", 0.3333, 0.1667, 0.072], ["N", 0.5, 0.5, 0.072], ["N", 0.6667, 0.8333, 0.072], ["N", 0.5, 0.0, 0.072], ["N", 0.6667, 0.3333, 0.072], ["N", 0.8333, 0.6667, 0.072], ["N", 0.8333, 0.1667, 0.072], ["Ga", 0.0, 0.5, 0.1156], ["Ga", 0.1667, 0.8333, 0.1156], ["Ga", 0.0, 0.0, 0.1156], ["Ga", 0.1667, 0.3333, 0.1156], ["Ga", 0.3333, 0.6667, 0.1156], ["Ga", 0.3333, 0.1667, 0.1156], ["Ga", 0.5, 0.5, 0.1156], ["Ga", 0.6667, 0.8333, 0.1156], ["Ga", 0.5, 0.0, 0.1156], ["Ga", 0.6667, 0.3333, 0.1156], ["Ga", 0.8333, 0.6667, 0.1156], ["Ga", 0.8333, 0.1667, 0.1156], ["N", 0.1667, 0.6667, 0.1298], ["N", 0.3333, 1.0, 0.1298], ["N", 0.1667, 0.1667, 0.1298], ["N", 0.3333, 0.5, 0.1298], ["N", 0.5, 0.8333, 0.1298], ["N", 0.5, 0.3333, 0.1298], ["N", 0.6667, 0.6667, 0.1298], ["N", 0.8333, 1.0, 0.1298], ["N", 0.6667, 0.1667, 0.1298], ["N", 0.8333, 0.5, 0.1298], ["N", 0.0, 0.8333, 0.1298], ["N", 1.0, 0.3333, 0.1298], ["Ga", 0.1667, 0.6667, 0.1734], ["Ga", 0.3333, 1.0, 0.1734], ["Ga", 0.1667, 0.1667, 0.1734], ["Ga", 0.3333, 0.5, 0.1734], ["Ga", 0.5, 0.8333, 0.1734], ["Ga", 0.5, 0.3333, 0.1734], ["Ga", 0.6667, 0.6667, 0.1734], ["Ga", 0.8333, 1.0, 0.1734], ["Ga", 0.6667, 0.1667, 0.1734], ["Ga", 0.8333, 0.5, 0.1734], ["Ga", 0.0, 0.8333, 0.1734], ["Ga", 1.0, 0.3333, 0.1734], ["N", 0.0, 0.5, 0.1876], ["N", 0.1667, 0.8333, 0.1876], ["N", 0.0, 0.0, 0.1876], ["N", 0.1667, 0.3333, 0.1876], ["N", 0.3333, 0.6667, 0.1876], ["N", 0.3333, 0.1667, 0.1876], ["N", 0.5, 0.5, 0.1876], ["N", 0.6667, 0.8333, 0.1876], ["N", 0.5, 0.0, 0.1876], ["N", 0.6667, 0.3333, 0.1876], ["N", 0.8333, 0.6667, 0.1876], ["N", 0.8333, 0.1667, 0.1876], ["Ga", 0.0, 0.5, 0.2312], ["Ga", 0.1667, 0.8333, 0.2312], ["Ga", 0.0, 0.0, 0.2312], ["Ga", 0.1667, 0.3333, 0.2312], ["Ga", 0.3333, 0.6667, 0.2312], ["Ga", 0.3333, 0.1667, 0.2312], ["Ga", 0.5, 0.5, 0.2312], ["Ga", 0.6667, 0.8333, 0.2312], ["Ga", 0.5, 0.0, 0.2312], ["Ga", 0.6667, 0.3333, 0.2312], ["Ga", 0.8333, 0.6667, 0.2312], ["Ga", 0.8333, 0.1667, 0.2312], ["N", 0.1667, 0.6667, 0.2454], ["N", 0.3333, 1.0, 0.2454], ["N", 0.1667, 0.1667, 0.2454], ["N", 0.3333, 0.5, 0.2454], ["N", 0.5, 0.8333, 0.2454], ["N", 0.5, 0.3333, 0.2454], ["N", 0.6667, 0.6667, 0.2454], ["N", 0.8333, 1.0, 0.2454], ["N", 0.6667, 0.1667, 0.2454], ["N", 0.8333, 0.5, 0.2454], ["N", 0.0, 0.8333, 0.2454], ["N", 1.0, 0.3333, 0.2454], ["H", 0.3333, 1.0, 0.2681], ["H", 0.1667, 0.1667, 0.2681], ["H", 0.3333, 0.5, 0.2681], ["H", 0.5, 0.8333, 0.2681], ["H", 0.6667, 0.6667, 0.2681], ["H", 0.6667, 0.1667, 0.2681], ["H", 0.8333, 0.5, 0.2681], ["H", 0.0, 0.8333, 0.2681], ["H", 1.0, 0.3333, 0.2681], ["Al", 0.7437, 0.6768, 0.7887], ["Hf", 0.2515, 0.9321, 0.8776], ["O", 0.8946, 0.8638, 0.9139], ["O", 0.4097, 0.6474, 0.8563], ["O", 0.2887, 0.6086, 0.6645], ["O", 0.1545, 0.3841, 0.9561], ["O", 0.495, 0.4877, 0.956], ["O", 0.6877, 0.1403, 0.7885], ["O", 0.6727, 0.3375, 0.9575], ["O", 0.34, 0.2738, 0.771], ["O", 0.8067, 0.1848, 0.8591], ["Hf", 0.0331, 0.8541, 0.9422], ["O", 0.2162, 0.6608, 0.8171], ["Hf", 0.444, 0.556, 0.8208], ["O", 0.1998, 0.975, 0.7062], ["O", 0.6734, 0.8137, 0.9584], ["Hf", 0.8314, 0.3721, 0.8668], ["O", 0.7625, 0.1257, 0.6639], ["O", 0.52, 0.4963, 0.664], ["O", 0.061, 0.8348, 0.8589], ["O", 0.479, 0.1786, 0.7149], ["O", 0.8772, 0.6757, 0.9635], ["Al", 0.1479, 0.6595, 0.7253], ["O", 0.4231, 0.0598, 0.8521], ["O", 0.8283, 0.339, 0.9131], ["Hf", 0.619, 0.0909, 0.8321], ["O", 0.4185, 0.6091, 0.9159], ["Al", 0.9122, 0.962, 0.7399], ["Hf", 0.4558, 0.4654, 0.7464], ["O", 0.4105, 0.9435, 0.9119], ["Hf", 0.3062, 0.1165, 0.7423], ["Hf", 0.669, 0.6542, 0.6922], ["Hf", 0.4638, 0.2619, 0.8625], ["O", 0.0306, 0.2854, 0.7732], ["O", 0.4892, 0.9069, 0.8117], ["Hf", 0.3193, 0.8355, 0.7862], ["O", 0.9897, 0.4947, 0.8412], ["O", 0.3609, 0.1819, 0.9604], ["Al", 0.2593, 0.4523, 0.9231], ["Hf", 0.8216, 0.5197, 0.9312], ["O", 0.3498, 0.5012, 0.7805], ["O", 0.1767, 0.998, 0.9124], ["O", 0.8687, 0.8527, 0.7772], ["O", 0.7606, 0.0028, 0.8236], ["O", 0.9695, 0.4854, 0.9579], ["O", 0.3132, 0.7923, 0.7111], ["Al", 0.5908, 0.6626, 0.9315], ["O", 0.5965, 0.4703, 0.7135], ["O", 0.5837, 0.9434, 0.8646], ["O", 0.4732, 0.8222, 0.7603], ["O", 0.6493, 0.2879, 0.8446], ["Hf", 0.6584, 0.915, 0.7862], ["O", 0.8644, 0.6587, 0.8115], ["Al", 0.4787, 0.8038, 0.7217], ["O", 0.3228, 0.1969, 0.6645], ["Hf", 0.191, 0.5558, 0.8547], ["Hf", 0.0015, 0.8938, 0.8165], ["O", 0.4512, 0.0003, 0.6661], ["O", 0.8346, 0.6716, 0.6655], ["O", 0.8012, 0.0272, 0.755], ["Hf", 0.0141, 0.6051, 0.8003], ["O", 0.0262, 0.969, 0.6645], ["O", 0.6974, 0.5995, 0.9176], ["O", 0.3557, 0.0109, 0.7684], ["Hf", 0.6167, 0.1617, 0.9294], ["O", 0.4861, 0.4246, 0.8403], ["O", 0.1396, 0.8035, 0.6637], ["O", 0.8473, 0.8554, 0.8511], ["O", 0.1314, 0.8341, 0.8014], ["O", 0.9809, 0.4528, 0.6643], ["O", 0.8914, 0.4364, 0.7773], ["O", 0.7997, 0.3032, 0.7175], ["O", 0.5155, 0.0274, 0.9633], ["O", 0.0974, 0.0963, 0.8116], ["O", 0.2553, 0.1402, 0.8669], ["O", 0.5172, 0.6633, 0.72], ["Al", 0.1443, 0.4629, 0.6776], ["O", 0.6846, 0.8286, 0.6668], ["Al", 0.4316, 0.3195, 0.9363], ["O", 0.6212, 0.724, 0.8048], ["O", 0.6595, 0.8182, 0.9013], ["Al", 0.3577, 0.8818, 0.9489], ["Al", 0.29, 0.9065, 0.6853], ["O", 0.3509, 0.7292, 0.9594], ["Hf", 0.8244, 0.9874, 0.9341], ["O", 0.7073, 0.0603, 0.9143], ["Al", 0.1546, 0.1409, 0.8977], ["Hf", 0.1816, 0.2855, 0.7939], ["Hf", 0.8465, 0.2523, 0.7611], ["Al", 0.9892, 0.7978, 0.6868], ["O", 0.9762, 0.1075, 0.8975], ["O", 0.9235, 0.069, 0.704], ["O", 0.6178, 0.5287, 0.7716], ["Hf", 0.4597, 0.7898, 0.8904], ["O", 0.6151, 0.9687, 0.708], ["O", 0.0996, 0.078, 0.7397], ["O", 0.3271, 0.3011, 0.7138], ["O", 0.518, 0.265, 0.907], ["O", 0.9927, 0.6473, 0.7095], ["O", 0.2558, 0.743, 0.8777], ["Hf", 0.1324, 0.138, 0.6922], ["Al", 0.4741, 0.3318, 0.6863], ["Hf", 0.7885, 0.9921, 0.8677], ["O", 0.8576, 0.8068, 0.7144], ["O", 0.6221, 0.3072, 0.6661], ["Hf", 0.8664, 0.7278, 0.8815], ["O", 0.133, 0.3026, 0.667], ["O", 0.1531, 0.6738, 0.7632], ["Hf", 0.6201, 0.156, 0.6923], ["O", 0.221, 0.4098, 0.8315], ["O", 0.9933, 0.6968, 0.9129], ["O", 0.9859, 0.9958, 0.9616], ["O", 0.2023, 0.8665, 0.9633], ["O", 0.2869, 0.308, 0.914], ["Al", 0.9878, 0.3577, 0.9367], ["O", 0.1148, 0.4406, 0.9022], ["Al", 0.9262, 0.4653, 0.7006], ["O", 0.8738, 0.1839, 0.9575], ["O", 0.7945, 0.5198, 0.881], ["O", 0.0963, 0.4854, 0.714], ["Al", 0.7625, 0.9926, 0.6859]]}, "structure_after_r2scan": {"lattice_angstrom": [[9.567, 5.524, 0.0], [-9.567, 5.524, 0.0], [0.0, 0.0, 44.935]], "sites_fractional": [["Ga", 0.9926, 0.4923, 0.6237], ["Ga", 0.1584, 0.8239, 0.6227], ["Ga", 0.9988, 0.9893, 0.6243], ["Ga", 0.1609, 0.3223, 0.624], ["Ga", 0.325, 0.6546, 0.6253], ["Ga", 0.3289, 0.1644, 0.6243], ["Ga", 0.4964, 0.4947, 0.6236], ["Ga", 0.6645, 0.8284, 0.6251], ["Ga", 0.4902, 0.9949, 0.6247], ["Ga", 0.657, 0.327, 0.6245], ["Ga", 0.8287, 0.6614, 0.6241], ["Ga", 0.8242, 0.1608, 0.624], ["N", 0.1606, 0.658, 0.6096], ["N", 0.3253, 0.995, 0.61], ["N", 0.1603, 0.1587, 0.6096], ["N", 0.3279, 0.4902, 0.6099], ["N", 0.4946, 0.8276, 0.6122], ["N", 0.4953, 0.3287, 0.609], ["N", 0.6634, 0.6637, 0.6099], ["N", 0.8322, 0.9958, 0.6112], ["N", 0.6578, 0.1609, 0.6099], ["N", 0.8264, 0.4929, 0.6108], ["N", 0.9936, 0.8241, 0.6087], ["N", 0.9941, 0.3254, 0.6102], ["Ga", 0.1661, 0.6655, 0.5666], ["Ga", 0.3325, 1.0, 0.5667], ["Ga", 0.1661, 0.1659, 0.5666], ["Ga", 0.3328, 0.4986, 0.5667], ["Ga", 0.4992, 0.8326, 0.5676], ["Ga", 0.4995, 0.3328, 0.5664], ["Ga", 0.6664, 0.6665, 0.5667], ["Ga", 0.8336, 0.9996, 0.5672], ["Ga", 0.6652, 0.1662, 0.5667], ["Ga", 0.8323, 0.4992, 0.5669], ["Ga", 0.9992, 0.8324, 0.5661], ["Ga", 0.9995, 0.3322, 0.5668], ["N", 0.0, 0.5, 0.5524], ["N", 0.1667, 0.8333, 0.5524], ["N", 0.0, 0.0, 0.5524], ["N", 0.1667, 0.3333, 0.5524], ["N", 0.3333, 0.6667, 0.5524], ["N", 0.3333, 0.1667, 0.5524], ["N", 0.5, 0.5, 0.5524], ["N", 0.6667, 0.8333, 0.5524], ["N", 0.5, 0.0, 0.5524], ["N", 0.6667, 0.3333, 0.5524], ["N", 0.8333, 0.6667, 0.5524], ["N", 0.8333, 0.1667, 0.5524], ["Ga", 0.0, 0.5, 0.5088], ["Ga", 0.1667, 0.8333, 0.5088], ["Ga", 0.0, 0.0, 0.5088], ["Ga", 0.1667, 0.3333, 0.5088], ["Ga", 0.3333, 0.6667, 0.5088], ["Ga", 0.3333, 0.1667, 0.5088], ["Ga", 0.5, 0.5, 0.5088], ["Ga", 0.6667, 0.8333, 0.5088], ["Ga", 0.5, 0.0, 0.5088], ["Ga", 0.6667, 0.3333, 0.5088], ["Ga", 0.8333, 0.6667, 0.5088], ["Ga", 0.8333, 0.1667, 0.5088], ["N", 0.1667, 0.6667, 0.4946], ["N", 0.3333, 1.0, 0.4946], ["N", 0.1667, 0.1667, 0.4946], ["N", 0.3333, 0.5, 0.4946], ["N", 0.5, 0.8333, 0.4946], ["N", 0.5, 0.3333, 0.4946], ["N", 0.6667, 0.6667, 0.4946], ["N", 0.8333, 1.0, 0.4946], ["N", 0.6667, 0.1667, 0.4946], ["N", 0.8333, 0.5, 0.4946], ["N", 0.0, 0.8333, 0.4946], ["N", 1.0, 0.3333, 0.4946], ["Ga", 0.1667, 0.6667, 0.451], ["Ga", 0.3333, 1.0, 0.451], ["Ga", 0.1667, 0.1667, 0.451], ["Ga", 0.3333, 0.5, 0.451], ["Ga", 0.5, 0.8333, 0.451], ["Ga", 0.5, 0.3333, 0.451], ["Ga", 0.6667, 0.6667, 0.451], ["Ga", 0.8333, 1.0, 0.451], ["Ga", 0.6667, 0.1667, 0.451], ["Ga", 0.8333, 0.5, 0.451], ["Ga", 0.0, 0.8333, 0.451], ["Ga", 1.0, 0.3333, 0.451], ["N", 0.0, 0.5, 0.4368], ["N", 0.1667, 0.8333, 0.4368], ["N", 0.0, 0.0, 0.4368], ["N", 0.1667, 0.3333, 0.4368], ["N", 0.3333, 0.6667, 0.4368], ["N", 0.3333, 0.1667, 0.4368], ["N", 0.5, 0.5, 0.4368], ["N", 0.6667, 0.8333, 0.4368], ["N", 0.5, 0.0, 0.4368], ["N", 0.6667, 0.3333, 0.4368], ["N", 0.8333, 0.6667, 0.4368], ["N", 0.8333, 0.1667, 0.4368], ["Ga", 0.0, 0.5, 0.3932], ["Ga", 0.1667, 0.8333, 0.3932], ["Ga", 0.0, 0.0, 0.3932], ["Ga", 0.1667, 0.3333, 0.3932], ["Ga", 0.3333, 0.6667, 0.3932], ["Ga", 0.3333, 0.1667, 0.3932], ["Ga", 0.5, 0.5, 0.3932], ["Ga", 0.6667, 0.8333, 0.3932], ["Ga", 0.5, 0.0, 0.3932], ["Ga", 0.6667, 0.3333, 0.3932], ["Ga", 0.8333, 0.6667, 0.3932], ["Ga", 0.8333, 0.1667, 0.3932], ["N", 0.1667, 0.6667, 0.379], ["N", 0.3333, 1.0, 0.379], ["N", 0.1667, 0.1667, 0.379], ["N", 0.3333, 0.5, 0.379], ["N", 0.5, 0.8333, 0.379], ["N", 0.5, 0.3333, 0.379], ["N", 0.6667, 0.6667, 0.379], ["N", 0.8333, 1.0, 0.379], ["N", 0.6667, 0.1667, 0.379], ["N", 0.8333, 0.5, 0.379], ["N", 0.0, 0.8333, 0.379], ["N", 1.0, 0.3333, 0.379], ["H", 0.3333, 1.0, 0.3563], ["H", 0.1667, 0.1667, 0.3563], ["H", 0.3333, 0.5, 0.3563], ["H", 0.5, 0.8333, 0.3563], ["H", 0.6667, 0.6667, 0.3563], ["H", 0.6667, 0.1667, 0.3563], ["H", 0.8333, 0.5, 0.3563], ["H", 0.0, 0.8333, 0.3563], ["H", 1.0, 0.3333, 0.3563], ["Ga", 0.0018, 0.5061, 0.9987], ["Ga", 0.1766, 0.8409, 0.0041], ["Ga", 0.0051, 0.0102, 0.0024], ["Ga", 0.1717, 0.3466, 0.9968], ["Ga", 0.3395, 0.6787, 0.9979], ["Ga", 0.3408, 0.1726, 0.9996], ["Ga", 0.504, 0.5015, 0.9982], ["Ga", 0.6694, 0.8334, 0.9999], ["Ga", 0.5123, 0.0111, 0.0044], ["Ga", 0.6718, 0.3397, 0.9996], ["Ga", 0.8405, 0.6721, 0.0028], ["Ga", 0.8454, 0.1767, 0.9991], ["N", 0.1691, 0.6689, 0.0143], ["N", 0.3426, 0.0091, 0.0163], ["N", 0.1739, 0.1794, 0.013], ["N", 0.3402, 0.5097, 0.0119], ["N", 0.5076, 0.8395, 0.0149], ["N", 0.5067, 0.3399, 0.0144], ["N", 0.6695, 0.6678, 0.0139], ["N", 0.8339, 0.0044, 0.0141], ["N", 0.6805, 0.1785, 0.0145], ["N", 0.8369, 0.5033, 0.015], ["N", 0.0082, 0.8431, 0.0155], ["N", 0.0075, 0.3422, 0.0139], ["Ga", 0.1666, 0.6654, 0.0576], ["Ga", 0.3345, 0.002, 0.0589], ["Ga", 0.1685, 0.1698, 0.0571], ["Ga", 0.334, 0.5011, 0.0564], ["Ga", 0.5005, 0.833, 0.0579], ["Ga", 0.5012, 0.3346, 0.0575], ["Ga", 0.666, 0.666, 0.0576], ["Ga", 0.8323, 0.0005, 0.0577], ["Ga", 0.6698, 0.1695, 0.058], ["Ga", 0.8338, 0.4994, 0.0579], ["Ga", 0.0009, 0.8346, 0.0586], ["Ga", 0.0014, 0.3346, 0.0572], ["N", 0.0, 0.5, 0.072], ["N", 0.1667, 0.8333, 0.072], ["N", 0.0, 0.0, 0.072], ["N", 0.1667, 0.3333, 0.072], ["N", 0.3333, 0.6667, 0.072], ["N", 0.3333, 0.1667, 0.072], ["N", 0.5, 0.5, 0.072], ["N", 0.6667, 0.8333, 0.072], ["N", 0.5, 0.0, 0.072], ["N", 0.6667, 0.3333, 0.072], ["N", 0.8333, 0.6667, 0.072], ["N", 0.8333, 0.1667, 0.072], ["Ga", 0.0, 0.5, 0.1156], ["Ga", 0.1667, 0.8333, 0.1156], ["Ga", 0.0, 0.0, 0.1156], ["Ga", 0.1667, 0.3333, 0.1156], ["Ga", 0.3333, 0.6667, 0.1156], ["Ga", 0.3333, 0.1667, 0.1156], ["Ga", 0.5, 0.5, 0.1156], ["Ga", 0.6667, 0.8333, 0.1156], ["Ga", 0.5, 0.0, 0.1156], ["Ga", 0.6667, 0.3333, 0.1156], ["Ga", 0.8333, 0.6667, 0.1156], ["Ga", 0.8333, 0.1667, 0.1156], ["N", 0.1667, 0.6667, 0.1298], ["N", 0.3333, 1.0, 0.1298], ["N", 0.1667, 0.1667, 0.1298], ["N", 0.3333, 0.5, 0.1298], ["N", 0.5, 0.8333, 0.1298], ["N", 0.5, 0.3333, 0.1298], ["N", 0.6667, 0.6667, 0.1298], ["N", 0.8333, 1.0, 0.1298], ["N", 0.6667, 0.1667, 0.1298], ["N", 0.8333, 0.5, 0.1298], ["N", 0.0, 0.8333, 0.1298], ["N", 1.0, 0.3333, 0.1298], ["Ga", 0.1667, 0.6667, 0.1734], ["Ga", 0.3333, 1.0, 0.1734], ["Ga", 0.1667, 0.1667, 0.1734], ["Ga", 0.3333, 0.5, 0.1734], ["Ga", 0.5, 0.8333, 0.1734], ["Ga", 0.5, 0.3333, 0.1734], ["Ga", 0.6667, 0.6667, 0.1734], ["Ga", 0.8333, 1.0, 0.1734], ["Ga", 0.6667, 0.1667, 0.1734], ["Ga", 0.8333, 0.5, 0.1734], ["Ga", 0.0, 0.8333, 0.1734], ["Ga", 1.0, 0.3333, 0.1734], ["N", 0.0, 0.5, 0.1876], ["N", 0.1667, 0.8333, 0.1876], ["N", 0.0, 0.0, 0.1876], ["N", 0.1667, 0.3333, 0.1876], ["N", 0.3333, 0.6667, 0.1876], ["N", 0.3333, 0.1667, 0.1876], ["N", 0.5, 0.5, 0.1876], ["N", 0.6667, 0.8333, 0.1876], ["N", 0.5, 0.0, 0.1876], ["N", 0.6667, 0.3333, 0.1876], ["N", 0.8333, 0.6667, 0.1876], ["N", 0.8333, 0.1667, 0.1876], ["Ga", 0.0, 0.5, 0.2312], ["Ga", 0.1667, 0.8333, 0.2312], ["Ga", 0.0, 0.0, 0.2312], ["Ga", 0.1667, 0.3333, 0.2312], ["Ga", 0.3333, 0.6667, 0.2312], ["Ga", 0.3333, 0.1667, 0.2312], ["Ga", 0.5, 0.5, 0.2312], ["Ga", 0.6667, 0.8333, 0.2312], ["Ga", 0.5, 0.0, 0.2312], ["Ga", 0.6667, 0.3333, 0.2312], ["Ga", 0.8333, 0.6667, 0.2312], ["Ga", 0.8333, 0.1667, 0.2312], ["N", 0.1667, 0.6667, 0.2454], ["N", 0.3333, 1.0, 0.2454], ["N", 0.1667, 0.1667, 0.2454], ["N", 0.3333, 0.5, 0.2454], ["N", 0.5, 0.8333, 0.2454], ["N", 0.5, 0.3333, 0.2454], ["N", 0.6667, 0.6667, 0.2454], ["N", 0.8333, 1.0, 0.2454], ["N", 0.6667, 0.1667, 0.2454], ["N", 0.8333, 0.5, 0.2454], ["N", 0.0, 0.8333, 0.2454], ["N", 1.0, 0.3333, 0.2454], ["H", 0.3333, 1.0, 0.2681], ["H", 0.1667, 0.1667, 0.2681], ["H", 0.3333, 0.5, 0.2681], ["H", 0.5, 0.8333, 0.2681], ["H", 0.6667, 0.6667, 0.2681], ["H", 0.6667, 0.1667, 0.2681], ["H", 0.8333, 0.5, 0.2681], ["H", 0.0, 0.8333, 0.2681], ["H", 1.0, 0.3333, 0.2681], ["Al", 0.7519, 0.679, 0.7882], ["Hf", 0.2591, 0.9383, 0.8773], ["O", 0.9001, 0.8665, 0.9133], ["O", 0.4176, 0.6526, 0.8567], ["O", 0.2912, 0.6089, 0.6641], ["O", 0.1587, 0.3866, 0.956], ["O", 0.5017, 0.4915, 0.9559], ["O", 0.6978, 0.1462, 0.7886], ["O", 0.6772, 0.3413, 0.9577], ["O", 0.3468, 0.2753, 0.7706], ["O", 0.8171, 0.1884, 0.8584], ["Hf", 0.0371, 0.8577, 0.9419], ["O", 0.2259, 0.6631, 0.817], ["Hf", 0.4506, 0.5605, 0.8213], ["O", 0.2053, 0.9752, 0.7061], ["O", 0.6779, 0.8156, 0.9583], ["Hf", 0.8406, 0.3738, 0.8671], ["O", 0.7662, 0.1262, 0.6635], ["O", 0.5267, 0.4985, 0.6637], ["O", 0.0685, 0.8392, 0.8589], ["O", 0.4831, 0.1787, 0.7145], ["O", 0.881, 0.6783, 0.9633], ["Al", 0.1544, 0.6616, 0.7255], ["O", 0.4288, 0.0642, 0.851], ["O", 0.8338, 0.3407, 0.9133], ["Hf", 0.6273, 0.0948, 0.8317], ["O", 0.4246, 0.6137, 0.916], ["Al", 0.9188, 0.9649, 0.7397], ["Hf", 0.4642, 0.4664, 0.7464], ["O", 0.4148, 0.9493, 0.9118], ["Hf", 0.3117, 0.1167, 0.7422], ["Hf", 0.6756, 0.6555, 0.6923], ["Hf", 0.4724, 0.2661, 0.8621], ["O", 0.0387, 0.2846, 0.7734], ["O", 0.4993, 0.911, 0.8112], ["Hf", 0.3273, 0.8379, 0.7864], ["O", 0.9974, 0.4962, 0.841], ["O", 0.365, 0.1863, 0.9601], ["Al", 0.2648, 0.4571, 0.9231], ["Hf", 0.8274, 0.5232, 0.9309], ["O", 0.3601, 0.5039, 0.7808], ["O", 0.1805, 0.0016, 0.9122], ["O", 0.876, 0.8555, 0.7768], ["O", 0.7678, 0.0048, 0.8231], ["O", 0.9739, 0.4876, 0.9579], ["O", 0.319, 0.793, 0.7108], ["Al", 0.597, 0.6662, 0.9312], ["O", 0.6031, 0.4705, 0.7128], ["O", 0.5914, 0.947, 0.8642], ["O", 0.4799, 0.8237, 0.7601], ["O", 0.6584, 0.2904, 0.8456], ["Hf", 0.6655, 0.9154, 0.7859], ["O", 0.8729, 0.6612, 0.8109], ["Al", 0.4845, 0.8052, 0.7217], ["O", 0.3277, 0.1995, 0.6641], ["Hf", 0.1986, 0.5608, 0.8549], ["Hf", 0.0096, 0.8957, 0.8164], ["O", 0.4558, 0.0016, 0.6659], ["O", 0.8411, 0.6741, 0.6653], ["O", 0.8064, 0.0289, 0.7545], ["Hf", 0.023, 0.6072, 0.8003], ["O", 0.033, 0.9715, 0.6643], ["O", 0.7034, 0.6031, 0.917], ["O", 0.3617, 0.0123, 0.7683], ["Hf", 0.6214, 0.1656, 0.9295], ["O", 0.494, 0.4271, 0.8393], ["O", 0.1453, 0.8054, 0.6635], ["O", 0.8536, 0.8569, 0.8507], ["O", 0.1402, 0.8363, 0.8017], ["O", 0.9846, 0.4548, 0.6645], ["O", 0.9047, 0.4407, 0.7764], ["O", 0.8058, 0.3037, 0.7175], ["O", 0.5199, 0.0308, 0.9632], ["O", 0.1073, 0.098, 0.8114], ["O", 0.2643, 0.146, 0.8671], ["O", 0.5235, 0.665, 0.7199], ["Al", 0.1477, 0.4638, 0.6777], ["O", 0.6903, 0.8298, 0.6666], ["Al", 0.4377, 0.324, 0.9361], ["O", 0.6281, 0.7242, 0.8041], ["O", 0.6661, 0.8221, 0.9014], ["Al", 0.3617, 0.8863, 0.9487], ["Al", 0.2956, 0.9075, 0.6853], ["O", 0.354, 0.7333, 0.9592], ["Hf", 0.8292, 0.9894, 0.9336], ["O", 0.7092, 0.0618, 0.9144], ["Al", 0.1621, 0.146, 0.8976], ["Hf", 0.191, 0.2886, 0.7944], ["Hf", 0.8556, 0.2546, 0.7611], ["Al", 0.9962, 0.8003, 0.6867], ["O", 0.9831, 0.1113, 0.8974], ["O", 0.9286, 0.0707, 0.7036], ["O", 0.6313, 0.5327, 0.7699], ["Hf", 0.4675, 0.7958, 0.8904], ["O", 0.6193, 0.9694, 0.7077], ["O", 0.1059, 0.0799, 0.7394], ["O", 0.3337, 0.3034, 0.7134], ["O", 0.5243, 0.2703, 0.9069], ["O", 0.9995, 0.6498, 0.7096], ["O", 0.2647, 0.7498, 0.8771], ["Hf", 0.1381, 0.1405, 0.6922], ["Al", 0.4799, 0.3335, 0.6859], ["Hf", 0.7957, 0.9952, 0.8669], ["O", 0.8641, 0.8096, 0.7142], ["O", 0.6261, 0.307, 0.6657], ["Hf", 0.8735, 0.7303, 0.8812], ["O", 0.1366, 0.3041, 0.6666], ["O", 0.1616, 0.6773, 0.7632], ["Hf", 0.6258, 0.1583, 0.6924], ["O", 0.2292, 0.4146, 0.8316], ["O", 1.0, 0.7009, 0.913], ["O", 0.9879, 0.9975, 0.9616], ["O", 0.2066, 0.8716, 0.9631], ["O", 0.2935, 0.3138, 0.9139], ["Al", 0.9926, 0.36, 0.9368], ["O", 0.1199, 0.4445, 0.9022], ["Al", 0.9311, 0.467, 0.7011], ["O", 0.8766, 0.1863, 0.9574], ["O", 0.8049, 0.5231, 0.8807], ["O", 0.1011, 0.4868, 0.7142], ["Al", 0.767, 0.9939, 0.6857]]}, "definitions": "The barrier for holes is the channel's valence edge less the insulator's, and that for electrons is the insulator's conduction edge less the channel's. By our own rule, the glass's valence edge passes over one filled level for every 20 anions, which in oxides usually puts it 0.2 to 0.7 eV under the highest, and with nitrogen can put it further. Its conduction edge passes over up to as many empty levels that are spread over fewer than ten atoms.", "run_times": ["r²SCAN and HSE06 on the channel's crystal (4 atoms): 11 s on 16 vCPUs (Intel Xeon).", "melt, quench and vibrations of the glass with PET-MAD, 6 runs (112 atoms): 1,629 to 2,533 s each on 4 vCPUs (AMD EPYC).", "r²SCAN relaxation of the glass in the DFT code, 6 runs (112 atoms): 223 to 724 s each on 16 vCPUs (AMD EPYC, Intel Xeon).", "levels of the glass in the DFT code, once with HSE06 and twice with dielectric-dependent PBE0, 6 runs (112 atoms): 414 to 774 s each on 16 vCPUs (AMD EPYC, Intel Xeon).", "melt and quench of the insulator on the channel with PET-MAD, 10 runs (289 atoms): 720 to 1,611 s each on 16 vCPUs (AMD EPYC, Intel Xeon).", "r²SCAN relaxation of the stack in the DFT code, 10 runs (379 atoms): 372 to 652 s each on 16 vCPUs (AMD EPYC, Intel Xeon)."]}